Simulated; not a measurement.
{"material": "amorphous Ta₀.₈Nd₀.₂O₂.₃ on 4H-SiC", "family": "amorphous insulators on GaN and silicon carbide", "design": {"channel": "4H-SiC", "host": "Ta", "guest": "Nd", "share": 0.2, "nitrogen": 0}, "what": "band alignment of amorphous Ta₀.₈Nd₀.₂O₂.₃ on 4H-SiC(0001)", "method": "The line-up is the mean of 10 stacks in r²SCAN, and the insulator's edges are the median of 6 vibrating cells in dielectric-dependent PBE0. All were quenched with the learned potential PET-MAD. The channel's edges are HSE06's, with spin–orbit coupling. The code is our DFT code, but for the channel's lattice and spin–orbit shift and the permittivity, which are VASP's. The interfaces are abrupt, with no interlayer. A stack has a gap if r²SCAN gives it over 0.3 eV at its one k-point. The others are averaged in, and the barriers are unsound if they are the majority. The optical permittivity is from r²SCAN in VASP.", "check_against_measurements": {"summary": "Barriers for holes were compared with 18 photoemission values from three groups, mostly of simple oxides on GaN. A change of insulator within one group's values was 0.63 eV off, against 1.03 eV for predicting no change, but among the metal oxides alone it was hardly better than predicting no change. Barriers for electrons failed the same check (1.6 eV off, no better than no change), and oxynitrides, the interface's own dipole and the other properties are unchecked.", "properties": {"barrier for holes": {"bar": "missed, with an error in a change of 0.63 eV, where 0.5 was allowed and predicting no change gives 1.03", "least_change_taken_as_resolved": "0.65 eV"}}, "failed": {"barrier for electrons": "an error in a change of 1.63 eV, against a bar of 0.50 and 1.60 for predicting no change"}}, "known_limit": "Against 12 measured cases on GaN and SiC, ten of this method's conduction edges were within about 0.8 eV, as often high as low. MgO's was about 3 eV too low, and that of an oxide of Al and Ti 1.5 eV too high. So a change in the barrier for electrons between insulators was no better than predicting none. Where our DFT code holds a lanthanide's 4f shell in the core, it uses pslibrary's PAW files with an added f projector. That projector was set by agreement with VASP, so a repeat in VASP isn't wholly independent.", "caveats": ["The learned potential treated Nd as La. DFT has Nd with its 4f shell in the core, so the edges leave out any 4f levels.", "By our own rule, a cell is partly crystallised if its cations' strongest Bragg peak is over half a perfect crystal's. Glassy ones have 0.15 to 0.4 of it, and some lie between.", "The hybrid's gaps of these glasses can miss those of real films by about 2 eV either way. Silica's is 9.9 eV against a measured 8.9 (Afanas'ev and Stesmans, 2000), and MgO's barriers on GaN are 2.3 eV for holes and 0.1 for electrons, against a measured 1.2 and 2.8 (Supardan and colleagues, 2019)."], "percent_of_stacks_with_a_gap": 100.0, "channel_gap_ev": 3.137, "values": {"electron_barrier_ev": 0.313, "hole_barrier_ev": 2.185, "insulator_gap_ev": 5.635, "density_g_cm3": 7.244, "optical_permittivity": 4.042}, "standard_errors_of_sampling": {"electron_barrier_ev": 0.099, "hole_barrier_ev": 0.079, "insulator_gap_ev": 0.13, "density_g_cm3": 0.133, "optical_permittivity": 0.08}, "partly_crystallised_but_counted_with_the_rest": {"stacks": "0 of 10", "cells_of_the_glass": "0 of 6"}, "definitions": "The barrier for holes is the channel's valence edge less the insulator's, and that for electrons is the insulator's conduction edge less the channel's. By our own rule, the glass's valence edge passes over one filled level for every 20 anions, which in oxides usually puts it 0.2 to 0.7 eV under the highest, and with nitrogen can put it further. Its conduction edge passes over up to as many empty levels that are spread over fewer than ten atoms.", "run_times": ["r²SCAN and HSE06 on the channel's crystal in our DFT code (8 atoms): 8 s on 16 vCPUs (Intel Xeon).", "melt, quench and vibrations of the glass with PET-MAD, 6 runs (99 atoms): 1,035 to 1,217 s each on 4 vCPUs (Intel Xeon).", "r²SCAN relaxation of the glass in our DFT code, 6 runs (99 atoms): 221 to 870 s each on 16 vCPUs (AMD EPYC, Intel Xeon).", "levels of the glass in our DFT code, once with HSE06 and twice with dielectric-dependent PBE0, 6 runs (99 atoms): 238 to 509 s each on 16 vCPUs (AMD EPYC, Intel Xeon).", "melt and quench of the insulator on the channel with PET-MAD, 10 runs (279 atoms): 1,312 to 2,189 s each on 16 vCPUs (AMD EPYC).", "r²SCAN relaxation of the stack in our DFT code, 10 runs (375 atoms): 216 to 638 s each on 16 vCPUs (AMD EPYC, Intel Xeon)."]}